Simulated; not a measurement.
{"formula": "AgAl5Se8", "space_group": "P-42m", "property": "Pockels effect", "method": {"name": "r²SCAN perturbation theory for χ⁽²⁾, the Raman tensors and the Born charges, and r²SCAN+rVV10 finite displacements for the vibrations at Γ, in a clamped cell at 0 K and at low optical frequency", "program": "The DFT code, with our own scripts for combining those by Veithen, Gonze and Ghosez's formula", "known_error": "In our tests on ten bulk crystals with gaps over 1.5 eV in r²SCAN, a main entry was typically 16% from the measured one and 0.6 to 1.3 times it, but three or four times off against films of AlN and GaN, and other entries were rougher."}, "notes": ["r is in Voigt's notation, with x, y and z along a, b and c. Symmetry gives the entries that aren't listed, and all change sign in the inverted crystal.", "Each largest value is over all polarisations of the light and directions of the field. The field's sense, which isn't given, is the one that makes r positive, and its parts' signs follow that.", "A field E changes the refractive index n by −n³rE/2.", "The remaining notes are on the crystal's structure and ground state.", "r²SCAN+rVV10 puts Cu's and Ag's filled d levels too high, so such a compound's gap is typically 0.6 to 1.1 eV too narrow, and can close."], "structure": {"cell": {"a": 5.447, "c": 11.552}, "sites": [["Ag", "1a", 0, 0, 0], ["Al", "1b", 0.5, 0.5, 0.5], ["Al", "4m", 0, 0.5, 0.2562], ["Se", "4n", 0.2362, 0.2362, 0.3885], ["Se", "4n", 0.2689, 0.2689, 0.8611]], "relaxed_in": "r²SCAN+rVV10", "starting_structure": "a calculated one, made by putting other elements into a structure from the Materials Project or the Crystallography Open Database and relaxing it with the learned potential PET-OMat"}, "values": {"largest_r_pm_per_V": 1.61, "largest_n3r_pm_per_V": 21.6, "largest_n3r_over_the_permittivity_along_the_field_pm_per_V": 2.7, "of_the_largest_r": {"light_polarised": "at θ = 59° from z and φ = 45° from x", "field": "at θ = 48° from z and φ = 45° from x", "electrons_part_pm_per_V": 1.26, "ions_part_pm_per_V": 0.35, "clamped_permittivity_along_the_field": 8.05, "vibrations_that_give_most": [{"frequency_cm-1": 63, "part_pm_per_V": 0.26, "kinetic_energy": "57% on Ag and 41% on Se"}, {"frequency_cm-1": 160, "part_pm_per_V": 0.18, "kinetic_energy": "74% on Se and 22% on Ag"}, {"frequency_cm-1": 274, "part_pm_per_V": -0.17, "kinetic_energy": "71% on Al and 29% on Se"}]}, "of_the_largest_n3r_over_the_permittivity": {"light_polarised": "at θ = 62° from z and φ = 45° from x", "field": "at θ = 39° from z and φ = 45° from x", "refractive_index": 2.374, "r_pm_per_V": 1.6, "electrons_part_pm_per_V": 1.24, "ions_part_pm_per_V": 0.36, "clamped_permittivity_along_the_field": 7.94, "vibrations_that_give_most": [{"frequency_cm-1": 63, "part_pm_per_V": 0.33, "kinetic_energy": "57% on Ag and 41% on Se"}, {"frequency_cm-1": 160, "part_pm_per_V": 0.14, "kinetic_energy": "74% on Se and 22% on Ag"}]}, "r_pm_per_V": {"r63": 1.49, "r41": 1.33}, "electrons_parts_pm_per_V": {"r63": 1.1, "r41": 1.1}, "ions_parts_pm_per_V": {"r63": 0.39, "r41": 0.24}, "refractive_indices_for_light_polarised": {"across c": 2.373, "along c": 2.38}}, "ground_state": {"method": "r²SCAN+rVV10", "program": "dft", "energy_above_hull_meV_per_atom": 14, "magnetic_order": "none"}, "notes_on_the_results": {"notes": ["The electrons' response keeps r²SCAN's own gap, which is about 1.9 eV on its k-mesh, though a mesh can miss the band edges. The cell is clamped, as above its acoustic resonances, so the part that a piezoelectric strain adds is left out.", "The product n³r is largest for about the same light and field as r."]}, "run_times": {"this_property": ["r²SCAN DFPT Raman tensors and χ⁽²⁾ with their ground state (14 atoms, 50 k-points, 196-point k-mesh for the density and further k-points of its own for the field's response): 4.1 min on 16 vCPUs (AMD EPYC).", "r²SCAN+rVV10 finite-difference Γ-point phonons with their ground state (14 atoms, 75 k-points): 98 s on 16 vCPUs (AMD EPYC).", "r²SCAN DFPT permittivity and Born charges with their ground state (14 atoms, 75 k-points, further k-points of its own for the field's response): 28 s on 16 vCPUs (AMD EPYC).", "Together these used 1.7 vCPU-hours."]}}